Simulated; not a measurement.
{"series": "Crystals in P6_3/mmc with 2 Al, 2 C and 4 X in the primitive cell: Hall coefficients", "what_changes": "the element X, and at times its site or the structure's type", "about": "These values are gathered from the members' own records, and the series may have further members that aren't given here. A pair of members is compared in the methods that have both. The methods disagree on it if two put it in opposite orders, each by more than any stated margin, and it's otherwise too close to tell if one is within that margin. Signs are counted likewise. A percentage is null where the mean size is within the margin. Agreement between methods doesn't show that they're right.", "quantities": [{"quantity": "the mean weak-field Hall coefficient at 295 K, for equal mean free paths, in 1e-10 m³/C", "methods_and_checks": ["Plane-wave PAW DFT, on perfect crystals at zero pressure, some of which may really be disordered, or stable only at another pressure or temperature. The main method is r²SCAN. Every method takes the main one's 0 K lattice. The transport is semiclassical, and the scattering isn't calculated: all states are assumed to have equal paths. The mean is a third of the Hall tensor's trace, and is negative for electrons. Our Hall coefficients missed their lab check, which was fixed beforehand for equal paths. In 15 nonmagnetic compounds at room temperature, two of them silicides and none an aluminide, the main method's differed from the measured ones by a median 59%, with one sign wrong, and 5 of 14 elements' signs were wrong too. For equal times the compounds' differed by 57%, with no sign wrong. With the phonons' own scattering they differed by 39%, with no sign wrong, in the 14 that gave a value. Most of the measurements are of films or were read off figures, and three doubtful ones were left out. Other studies of three of our worst misses, which we looked for only afterwards, differ from those used by up to tenfold and lie nearer to ours, so these figures may overstate our errors up to twofold."], "members": [{"member": "Ti2AlC (P6_3/mmc)", "note": "In HSE06 the program warned of a possible lower state, with a gap or unpaired spins, though true metals can get that warning too. None was searched for. In r²SCAN its bands' parts of the mean Hall coefficient for equal paths nearly cancel, so unequal scattering could change even its sign. In r²SCAN its ρλ differs 4.2-fold between directions, so a polycrystal's Hall coefficient can lie far from this mean.", "r²SCAN": -1.13, "PBEsol": -0.453, "LAK": -1.36, "HSE06": -1.44}, {"member": "V2AlC (P6_3/mmc)", "note": "In HSE06 the program warned of a possible lower state, with a gap or unpaired spins, though true metals can get that warning too. None was searched for. For a field along at least one axis, the Hall coefficient's sign depends on the scattering. In r²SCAN its ρλ differs 3.5-fold between directions, so a polycrystal's Hall coefficient can lie far from this mean.", "r²SCAN": -0.678, "PBEsol": -0.176, "LAK": -1.04, "HSE06": -1.22}, {"member": "Cr2AlC (P6_3/mmc)"}, {"member": "Nb2AlC (P6_3/mmc)", "note": "In HSE06 the program warned of a possible lower state, with a gap or unpaired spins, though true metals can get that warning too. None was searched for. In r²SCAN its ρλ differs 4.2-fold between directions, so a polycrystal's Hall coefficient can lie far from this mean.", "r²SCAN": -2.55, "PBEsol": -1.76, "LAK": -2.9, "HSE06": -2.76, "r²SCAN with spin–orbit coupling": -2.55}, {"member": "Ta2AlC (P6_3/mmc)", "note": "In HSE06 the program warned of a possible lower state, with a gap or unpaired spins, though true metals can get that warning too. None was searched for. In r²SCAN its ρλ differs 4.5-fold between directions, so a polycrystal's Hall coefficient can lie far from this mean.", "r²SCAN": -3.06, "PBEsol": -2.73, "LAK": -3.49, "HSE06": -3.33, "r²SCAN with spin–orbit coupling": -3.15}]}, {"quantity": "the mean weak-field Hall coefficient at 295 K, for equal relaxation times, in 1e-10 m³/C", "methods_and_checks": ["Plane-wave PAW DFT, on perfect crystals at zero pressure, some of which may really be disordered, or stable only at another pressure or temperature. The main method is r²SCAN. Every method takes the main one's 0 K lattice. The transport is semiclassical, and the scattering isn't calculated: all states are assumed to have equal times. The mean is a third of the Hall tensor's trace, and is negative for electrons. Our Hall coefficients missed their lab check, which was fixed beforehand for equal paths. In 15 nonmagnetic compounds at room temperature, two of them silicides and none an aluminide, the main method's differed from the measured ones by a median 59%, with one sign wrong, and 5 of 14 elements' signs were wrong too. For equal times the compounds' differed by 57%, with no sign wrong. With the phonons' own scattering they differed by 39%, with no sign wrong, in the 14 that gave a value. Most of the measurements are of films or were read off figures, and three doubtful ones were left out. Other studies of three of our worst misses, which we looked for only afterwards, differ from those used by up to tenfold and lie nearer to ours, so these figures may overstate our errors up to twofold."], "members": [{"member": "Ti2AlC (P6_3/mmc)", "note": "In HSE06 the program warned of a possible lower state, with a gap or unpaired spins, though true metals can get that warning too. None was searched for. In r²SCAN its bands' parts of the mean Hall coefficient for equal paths nearly cancel, so unequal scattering could change even its sign. In r²SCAN its ρλ differs 4.2-fold between directions, so a polycrystal's Hall coefficient can lie far from this mean.", "r²SCAN": -4.04, "PBEsol": -3.67, "LAK": -4.04, "HSE06": -3.97}, {"member": "V2AlC (P6_3/mmc)", "note": "In HSE06 the program warned of a possible lower state, with a gap or unpaired spins, though true metals can get that warning too. None was searched for. For a field along at least one axis, the Hall coefficient's sign depends on the scattering. In r²SCAN its ρλ differs 3.5-fold between directions, so a polycrystal's Hall coefficient can lie far from this mean.", "r²SCAN": -1.55, "PBEsol": -1.53, "LAK": -1.65, "HSE06": -1.76}, {"member": "Cr2AlC (P6_3/mmc)"}, {"member": "Nb2AlC (P6_3/mmc)", "note": "In HSE06 the program warned of a possible lower state, with a gap or unpaired spins, though true metals can get that warning too. None was searched for. In r²SCAN its ρλ differs 4.2-fold between directions, so a polycrystal's Hall coefficient can lie far from this mean.", "r²SCAN": -2.89, "PBEsol": -2.68, "LAK": -3.1, "HSE06": -3.03, "r²SCAN with spin–orbit coupling": -2.87}, {"member": "Ta2AlC (P6_3/mmc)", "note": "In HSE06 the program warned of a possible lower state, with a gap or unpaired spins, though true metals can get that warning too. None was searched for. In r²SCAN its ρλ differs 4.5-fold between directions, so a polycrystal's Hall coefficient can lie far from this mean.", "r²SCAN": -2.98, "PBEsol": -2.79, "LAK": -3.29, "HSE06": -3.18, "r²SCAN with spin–orbit coupling": -2.79}]}, {"quantity": "the mean weak-field Hall coefficient at 295 K, for the phonons' own scattering, in 1e-10 m³/C", "methods_and_checks": ["Plane-wave PAW DFT, on perfect crystals at zero pressure, some of which may really be disordered, or stable only at another pressure or temperature. The main method is r²SCAN. The linearised Boltzmann equation was solved at 295 K, at each functional's own 0 K lattice and without spin–orbit coupling, with harmonic phonons and their couplings from density-functional perturbation theory. It leaves out thermal expansion, anharmonicity, defects and all other scattering. The mean is a third of the Hall tensor's trace, and is negative for electrons. Our Hall coefficients missed their lab check, which was fixed beforehand for equal paths. In 15 nonmagnetic compounds at room temperature, two of them silicides and none an aluminide, the main method's differed from the measured ones by a median 59%, with one sign wrong, and 5 of 14 elements' signs were wrong too. For equal times the compounds' differed by 57%, with no sign wrong. With the phonons' own scattering they differed by 39%, with no sign wrong, in the 14 that gave a value. Most of the measurements are of films or were read off figures, and three doubtful ones were left out. Other studies of three of our worst misses, which we looked for only afterwards, differ from those used by up to tenfold and lie nearer to ours, so these figures may overstate our errors up to twofold."], "members": [{"member": "Ti2AlC (P6_3/mmc)", "note": "In HSE06 the program warned of a possible lower state, with a gap or unpaired spins, though true metals can get that warning too. None was searched for. In r²SCAN its ρλ differs 4.2-fold between directions, so a polycrystal's Hall coefficient can lie far from this mean.", "r²SCAN": -2.2}, {"member": "V2AlC (P6_3/mmc)", "note": "In HSE06 the program warned of a possible lower state, with a gap or unpaired spins, though true metals can get that warning too. None was searched for. In r²SCAN its ρλ differs 3.5-fold between directions, so a polycrystal's Hall coefficient can lie far from this mean.", "r²SCAN": -1.3}, {"member": "Cr2AlC (P6_3/mmc)"}, {"member": "Nb2AlC (P6_3/mmc)", "note": "In HSE06 the program warned of a possible lower state, with a gap or unpaired spins, though true metals can get that warning too. None was searched for. In r²SCAN its ρλ differs 4.2-fold between directions, so a polycrystal's Hall coefficient can lie far from this mean.", "r²SCAN": -2.81}, {"member": "Ta2AlC (P6_3/mmc)", "note": "In HSE06 the program warned of a possible lower state, with a gap or unpaired spins, though true metals can get that warning too. None was searched for. In r²SCAN its ρλ differs 4.5-fold between directions, so a polycrystal's Hall coefficient can lie far from this mean.", "r²SCAN": -2.92}]}, {"quantity": "the transverse magnetoresistance at 295 K, in 10 T and for a path of 10 nm, in %", "methods_and_checks": ["Plane-wave PAW DFT, on perfect crystals at zero pressure, some of which may really be disordered, or stable only at another pressure or temperature. The main method is r²SCAN. Every method takes the main one's 0 K lattice. The transport is semiclassical, and the scattering isn't calculated: all states are assumed to have equal paths. It's a mean over three axes at right angles, and has no lab check."], "members": [{"member": "Ti2AlC (P6_3/mmc)", "note": "In HSE06 the program warned of a possible lower state, with a gap or unpaired spins, though true metals can get that warning too. None was searched for.", "r²SCAN": 1.1, "PBEsol": 1.1, "LAK": 1.1, "HSE06": 1.0}, {"member": "V2AlC (P6_3/mmc)", "note": "In HSE06 the program warned of a possible lower state, with a gap or unpaired spins, though true metals can get that warning too. None was searched for.", "r²SCAN": 0.84, "PBEsol": 0.86, "LAK": 0.83, "HSE06": 0.76}, {"member": "Cr2AlC (P6_3/mmc)"}, {"member": "Nb2AlC (P6_3/mmc)", "note": "In HSE06 the program warned of a possible lower state, with a gap or unpaired spins, though true metals can get that warning too. None was searched for.", "r²SCAN": 0.75, "PBEsol": 0.8, "LAK": 0.73, "HSE06": 0.68, "r²SCAN with spin–orbit coupling": 1.1}, {"member": "Ta2AlC (P6_3/mmc)", "note": "In HSE06 the program warned of a possible lower state, with a gap or unpaired spins, though true metals can get that warning too. None was searched for.", "r²SCAN": 0.79, "PBEsol": 0.74, "LAK": 0.79, "HSE06": 0.72, "r²SCAN with spin–orbit coupling": 1.1}]}]}